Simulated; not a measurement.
{"material": "Ag(001) on Ni₂Si(210) (Co₂Si structure)", "family": "metal films on silicides and a germanide", "design": {"metal": "Ag(001)", "substrate": "Ni2Si(210)"}, "interface": "Ag(001) on Ni₂Si(210) (Co₂Si structure)", "metal_structure": "fcc", "model": "A clean film on a clean face, at 0 K. It is strained to a common cell with at least six of its atoms to a layer, and never to a smaller one or a multiple of that, even where the two lattices match, so it usually meets the face at many different sites. The work of adhesion is the work to part them, or twice the metal's surface energy if that is less. The contact angle follows from it by the Young–Dupré equation.", "method": "r²SCAN+rVV10 with PAW at 450 eV, in the DFT code. The learned potential PET-MAD searched for the face's reconstruction and the film's placing, and DFT relaxed the lowest that it found, with the ceramic's lower half held and the film's outer layers rigid. There is no dipole correction. Each material's crystal and surface energy, and an insulator's band edges, were calculated once beforehand, and aren't among this design's timed runs.", "check_against_measurements": {"summary": "No measurement of wetting was found for these crystals, so the values are unchecked. On insulating oxides and halides, the same method's changes were 0.73 J/m² off, against 0.84 for predicting none.", "properties": {}}, "work_of_adhesion_J_per_m2": 2.38, "work_to_part_J_per_m2": 2.38, "work_to_part_before_sides_relax_J_per_m2": 2.51, "work_to_part_by_PET_MAD_J_per_m2": 1.85, "given_back_as_sides_relax_J_per_m2": {"film": 0.07, "ceramic": 0.06}, "contact_angle_degrees": 33, "metal_surface_energy_J_per_m2": 1.29, "ceramic_surface_energy_mean_of_both_faces_J_per_m2": 2.19, "first_layer_above_highest_ceramic_atom_angstrom": 1.91, "first_layer_to_nearest_ceramic_atom": {"Ag–Si": {"least_angstrom": 2.44, "mean_angstrom": 2.82, "film_atoms": 15, "film_atoms_near_the_least": 8, "near_means_within_angstrom": 0.35}, "Ag–Ni": {"least_angstrom": 2.48, "mean_angstrom": 2.68, "film_atoms": 15, "film_atoms_near_the_least": 12, "near_means_within_angstrom": 0.35}}, "in_the_top_angstrom_of_a_cell_of_the_bare_face": "4 Si and 8 Ni", "area_angstrom2": 124.1, "film_principal_strains": [0.0258, -0.0288], "angle_as_laid_between_film_shortest_in_plane_bond_and_face_shortest_repeat_degrees": 0.0, "k_mesh": [3, 2, 1], "crystals": ["Ni₂Si is indexed in Pnma, with a = 4.908 Å, b = 3.693 Å, c = 6.997 Å, as DFT relaxed it. It started from the Crystallography Open Database's entry 2310985, which PET-MAD relaxed first."], "structure_relaxed_by_PET_MAD": {"cell_angstrom": [[-8.869, 0.0, 0.0], [0.0, -13.993, 0.0], [0.0, 0.0, 28.191]], "elements": ["Si", "Si", "Si", "Si", "Ni", "Ni", "Ni", "Ni", "Ni", "Ni", "Ni", "Ni", "Ni", "Ni", "Ni", "Ni", "Ni", "Ni", "Ni", "Ni", "Si", "Si", "Si", "Si", "Si", "Si", "Si", "Si", "Ni", "Ni", "Ni", "Ni", "Ni", "Ni", "Ni", "Ni", "Ni", "Ni", "Ni", "Ni", "Ni", "Ni", "Ni", "Ni", "Si", "Si", "Si", "Si", "Si", "Si", "Si", "Si", "Ni", "Ni", "Ni", "Ni", "Ni", "Ni", "Ni", "Ni", "Ni", "Ni", "Ni", "Ni", "Ni", "Ni", "Ni", "Ni", "Si", "Si", "Si", "Si", "Si", "Si", "Si", "Si", "Ni", "Ni", "Ni", "Ni", "Ni", "Ni", "Ni", "Ni", "Ni", "Ni", "Ni", "Ni", "Ni", "Ni", "Ni", "Ni", "Si", "Si", "Si", "Si", "Si", "Si", "Si", "Si", "Ni", "Ni", "Ni", "Ni", "Ni", "Ni", "Ni", "Ni", "Ni", "Ni", "Ni", "Ni", "Ni", "Ni", "Ni", "Ni", "Si", "Si", "Si", "Si", "Ag", "Ag", "Ag", "Ag", "Ag", "Ag", "Ag", "Ag", "Ag", "Ag", "Ag", "Ag", "Ag", "Ag", "Ag", "Ag", "Ag", "Ag", "Ag", "Ag", "Ag", "Ag", "Ag", "Ag", "Ag", "Ag", "Ag", "Ag", "Ag", "Ag", "Ag", "Ag", "Ag", "Ag", "Ag", "Ag", "Ag", "Ag", "Ag", "Ag", "Ag", "Ag", "Ag", "Ag", "Ag", "Ag", "Ag", "Ag", "Ag", "Ag", "Ag", "Ag", "Ag", "Ag", "Ag", "Ag", "Ag", "Ag", "Ag", "Ag"], "positions_angstrom": [[-1.596, -2.66, 5.5], [-1.596, -9.656, 5.5], [-6.028, -0.834, 5.505], [-6.028, -7.83, 5.505], [-3.772, -1.402, 5.677], [-3.772, -8.399, 5.677], [-8.207, -2.094, 5.678], [-8.207, -9.091, 5.678], [-5.788, -3.06, 5.796], [-5.788, -10.057, 5.796], [-1.353, -0.432, 5.795], [-1.353, -7.429, 5.795], [-3.391, -3.896, 6.119], [-3.391, -10.893, 6.119], [-7.825, -6.596, 6.119], [-7.825, -13.593, 6.119], [-5.504, -5.605, 6.186], [-5.504, -12.601, 6.186], [-1.068, -4.884, 6.185], [-1.068, -11.881, 6.185], [-3.207, -6.155, 6.126], [-3.207, -13.152, 6.126], [-7.64, -4.338, 6.125], [-7.64, -11.335, 6.125], [-4.586, -2.676, 7.607], [-4.586, -9.673, 7.607], [-0.152, -0.822, 7.606], [-0.152, -7.818, 7.606], [-2.364, -2.039, 7.647], [-2.364, -9.035, 7.647], [-6.799, -1.458, 7.648], [-6.799, -8.455, 7.648], [-0.03, -3.11, 7.784], [-0.03, -10.106, 7.784], [-4.464, -0.388, 7.783], [-4.464, -7.385, 7.783], [-6.468, -3.942, 8.124], [-6.468, -10.939, 8.124], [-2.033, -6.552, 8.124], [-2.033, -13.548, 8.124], [-8.604, -5.551, 8.273], [-8.604, -12.548, 8.273], [-4.169, -4.944, 8.274], [-4.169, -11.94, 8.274], [-6.369, -6.212, 8.234], [-6.369, -13.209, 8.234], [-1.935, -4.281, 8.233], [-1.935, -11.278, 8.233], [-7.666, -2.701, 9.642], [-7.666, -9.698, 9.642], [-3.232, -0.797, 9.642], [-3.232, -7.794, 9.642], [-5.446, -2.051, 9.647], [-5.446, -9.048, 9.647], [-1.012, -1.447, 9.647], [-1.012, -8.444, 9.647], [-3.131, -3.079, 9.795], [-3.131, -10.076, 9.795], [-7.565, -0.419, 9.795], [-7.565, -7.416, 9.795], [-0.702, -3.912, 10.181], [-0.701, -10.91, 10.186], [-5.122, -6.588, 10.148], [-5.126, -13.575, 10.136], [-2.821, -5.535, 10.307], [-2.833, -12.541, 10.333], [-7.269, -4.967, 10.286], [-7.269, -11.965, 10.296], [-0.604, -6.217, 10.304], [-0.617, -13.206, 10.286], [-5.04, -4.28, 10.273], [-5.053, -11.28, 10.259], [-6.288, -0.765, 11.732], [-6.302, -7.765, 11.768], [-1.88, -2.715, 11.786], [-1.879, -9.72, 11.785], [-4.087, -1.455, 11.689], [-4.09, -8.481, 11.688], [-8.553, -1.993, 11.674], [-8.54, -8.986, 11.675], [-6.236, -3.042, 11.8], [-6.262, -10.059, 11.792], [-1.792, -0.425, 11.851], [-1.788, -7.448, 11.867], [-3.789, -3.89, 12.201], [-3.804, -10.904, 12.143], [-8.22, -6.573, 12.236], [-8.202, -13.563, 12.182], [-1.486, -4.996, 12.339], [-1.506, -11.97, 12.379], [-5.878, -5.491, 12.229], [-5.862, -12.519, 12.268], [-3.702, -6.222, 12.333], [-3.65, -13.211, 12.447], [-8.195, -4.246, 12.269], [-8.178, -11.252, 12.298], [-0.57, -0.765, 13.786], [-0.614, -7.772, 13.896], [-5.038, -2.721, 13.866], [-5.074, -9.697, 13.746], [-7.198, -1.519, 13.708], [-7.226, -8.48, 13.79], [-2.789, -2.001, 13.827], [-2.786, -9.049, 13.85], [-0.466, -3.034, 13.891], [-0.442, -10.033, 13.88], [-4.88, -0.462, 13.937], [-4.876, -7.471, 13.884], [-6.919, -3.972, 14.06], [-6.896, -11.006, 14.131], [-2.501, -6.512, 14.22], [-2.452, -13.527, 14.386], [-4.606, -4.997, 14.282], [-4.542, -11.897, 14.259], [-0.091, -5.527, 14.399], [-0.065, -12.527, 14.32], [-2.379, -4.247, 14.36], [-2.311, -11.254, 14.481], [-6.746, -6.225, 14.208], [-6.774, -13.301, 14.244], [-9.829, -15.164, 16.292], [-10.035, -12.362, 16.631], [-10.239, -9.538, 16.34], [-10.047, -6.776, 16.518], [-9.806, -17.951, 16.467], [-6.792, -15.203, 16.308], [-7.076, -12.336, 16.522], [-7.332, -9.572, 16.303], [-7.156, -6.832, 16.549], [-6.935, -18.025, 16.563], [-12.714, -15.17, 16.304], [-12.91, -12.452, 16.642], [-13.17, -9.62, 16.246], [-13.008, -6.775, 16.369], [-12.826, -17.924, 16.533], [-11.352, -16.566, 18.521], [-11.443, -13.816, 18.61], [-11.502, -10.939, 18.596], [-11.583, -8.177, 18.498], [-11.454, -5.382, 18.573], [-8.414, -16.54, 18.52], [-8.483, -13.794, 18.545], [-8.535, -10.959, 18.571], [-8.606, -8.206, 18.56], [-8.509, -5.378, 18.612], [-5.458, -16.566, 18.539], [-5.565, -13.807, 18.558], [-5.587, -10.967, 18.532], [-5.619, -8.214, 18.49], [-5.512, -5.414, 18.579], [-9.985, -15.18, 20.654], [-9.985, -12.381, 20.654], [-9.985, -9.582, 20.654], [-9.985, -6.784, 20.654], [-9.985, -17.978, 20.654], [-7.028, -15.18, 20.654], [-7.028, -12.381, 20.654], [-7.028, -9.582, 20.654], [-7.028, -6.784, 20.654], [-7.028, -17.978, 20.654], [-12.941, -15.18, 20.654], [-12.941, -12.381, 20.654], [-12.941, -9.582, 20.654], [-12.941, -6.784, 20.654], [-12.941, -17.978, 20.654], [-11.463, -16.579, 22.692], [-11.463, -13.78, 22.692], [-11.463, -10.982, 22.692], [-11.463, -8.183, 22.692], [-11.463, -5.384, 22.692], [-8.506, -16.579, 22.692], [-8.506, -13.78, 22.692], [-8.506, -10.982, 22.692], [-8.506, -8.183, 22.692], [-8.506, -5.384, 22.692], [-5.55, -16.579, 22.692], [-5.55, -13.78, 22.692], [-5.55, -10.982, 22.692], [-5.55, -8.183, 22.692], [-5.55, -5.384, 22.692]]}, "structure_relaxed_by_DFT": {"cell_angstrom": [[-8.869, 0.0, 0.0], [0.0, -13.993, 0.0], [0.0, 0.0, 28.191]], "elements": ["Si", "Si", "Si", "Si", "Ni", "Ni", "Ni", "Ni", "Ni", "Ni", "Ni", "Ni", "Ni", "Ni", "Ni", "Ni", "Ni", "Ni", "Ni", "Ni", "Si", "Si", "Si", "Si", "Si", "Si", "Si", "Si", "Ni", "Ni", "Ni", "Ni", "Ni", "Ni", "Ni", "Ni", "Ni", "Ni", "Ni", "Ni", "Ni", "Ni", "Ni", "Ni", "Si", "Si", "Si", "Si", "Si", "Si", "Si", "Si", "Ni", "Ni", "Ni", "Ni", "Ni", "Ni", "Ni", "Ni", "Ni", "Ni", "Ni", "Ni", "Ni", "Ni", "Ni", "Ni", "Si", "Si", "Si", "Si", "Si", "Si", "Si", "Si", "Ni", "Ni", "Ni", "Ni", "Ni", "Ni", "Ni", "Ni", "Ni", "Ni", "Ni", "Ni", "Ni", "Ni", "Ni", "Ni", "Si", "Si", "Si", "Si", "Si", "Si", "Si", "Si", "Ni", "Ni", "Ni", "Ni", "Ni", "Ni", "Ni", "Ni", "Ni", "Ni", "Ni", "Ni", "Ni", "Ni", "Ni", "Ni", "Si", "Si", "Si", "Si", "Ag", "Ag", "Ag", "Ag", "Ag", "Ag", "Ag", "Ag", "Ag", "Ag", "Ag", "Ag", "Ag", "Ag", "Ag", "Ag", "Ag", "Ag", "Ag", "Ag", "Ag", "Ag", "Ag", "Ag", "Ag", "Ag", "Ag", "Ag", "Ag", "Ag", "Ag", "Ag", "Ag", "Ag", "Ag", "Ag", "Ag", "Ag", "Ag", "Ag", "Ag", "Ag", "Ag", "Ag", "Ag", "Ag", "Ag", "Ag", "Ag", "Ag", "Ag", "Ag", "Ag", "Ag", "Ag", "Ag", "Ag", "Ag", "Ag", "Ag"], "positions_angstrom": [[-1.596, -2.66, 5.5], [-1.596, -9.656, 5.5], [-6.028, -0.834, 5.505], [-6.028, -7.83, 5.505], [-3.772, -1.402, 5.677], [-3.772, -8.399, 5.677], [-8.207, -2.094, 5.678], [-8.207, -9.091, 5.678], [-5.788, -3.06, 5.796], [-5.788, -10.057, 5.796], [-1.353, -0.432, 5.795], [-1.353, -7.429, 5.795], [-3.391, -3.896, 6.119], [-3.391, -10.893, 6.119], [-7.825, -6.596, 6.119], [-7.825, -13.593, 6.119], [-5.504, -5.605, 6.186], [-5.504, -12.601, 6.186], [-1.068, -4.884, 6.185], [-1.068, -11.881, 6.185], [-3.207, -6.155, 6.126], [-3.207, -13.152, 6.126], [-7.64, -4.338, 6.125], [-7.64, -11.335, 6.125], [-4.586, -2.676, 7.607], [-4.586, -9.673, 7.607], [-0.152, -0.822, 7.606], [-0.152, -7.818, 7.606], [-2.364, -2.039, 7.647], [-2.364, -9.035, 7.647], [-6.799, -1.458, 7.648], [-6.799, -8.455, 7.648], [-0.03, -3.11, 7.784], [-0.03, -10.106, 7.784], [-4.464, -0.388, 7.783], [-4.464, -7.385, 7.783], [-6.468, -3.942, 8.124], [-6.468, -10.939, 8.124], [-2.033, -6.552, 8.124], [-2.033, -13.548, 8.124], [-8.604, -5.551, 8.273], [-8.604, -12.548, 8.273], [-4.169, -4.944, 8.274], [-4.169, -11.94, 8.274], [-6.369, -6.212, 8.234], [-6.369, -13.209, 8.234], [-1.935, -4.281, 8.233], [-1.935, -11.278, 8.233], [-7.666, -2.701, 9.642], [-7.666, -9.698, 9.642], [-3.232, -0.797, 9.642], [-3.232, -7.794, 9.642], [-5.446, -2.051, 9.647], [-5.446, -9.048, 9.647], [-1.012, -1.447, 9.647], [-1.012, -8.444, 9.647], [-3.131, -3.079, 9.795], [-3.131, -10.076, 9.795], [-7.565, -0.419, 9.795], [-7.565, -7.416, 9.795], [-0.692, -3.92, 10.163], [-0.695, -10.916, 10.167], [-5.115, -6.581, 10.13], [-5.12, -13.566, 10.119], [-2.795, -5.557, 10.302], [-2.811, -12.561, 10.324], [-7.248, -4.943, 10.282], [-7.252, -11.941, 10.297], [-0.567, -6.207, 10.328], [-0.582, -13.194, 10.309], [-5.006, -4.29, 10.293], [-5.022, -11.288, 10.28], [-6.295, -0.788, 11.681], [-6.309, -7.79, 11.72], [-1.876, -2.69, 11.731], [-1.875, -9.694, 11.742], [-4.071, -1.393, 11.693], [-4.074, -8.43, 11.685], [-8.53, -2.046, 11.682], [-8.517, -9.038, 11.684], [-6.211, -3.055, 11.797], [-6.238, -10.073, 11.799], [-1.772, -0.411, 11.844], [-1.77, -7.43, 11.853], [-3.766, -3.858, 12.169], [-3.778, -10.875, 12.111], [-8.197, -6.597, 12.22], [-8.18, -13.59, 12.166], [-1.448, -4.954, 12.332], [-1.462, -11.928, 12.363], [-5.849, -5.527, 12.222], [-5.822, -12.55, 12.267], [-3.646, -6.17, 12.356], [-3.584, -13.147, 12.473], [-8.132, -4.293, 12.314], [-8.107, -11.304, 12.351], [-0.568, -0.789, 13.752], [-0.618, -7.796, 13.85], [-5.018, -2.662, 13.805], [-5.057, -9.642, 13.72], [-7.164, -1.458, 13.692], [-7.2, -8.406, 13.793], [-2.747, -2.039, 13.795], [-2.75, -9.091, 13.821], [-0.422, -3.055, 13.893], [-0.389, -10.051, 13.874], [-4.832, -0.407, 13.911], [-4.845, -7.422, 13.848], [-6.869, -3.914, 14.073], [-6.838, -10.97, 14.151], [-2.469, -6.528, 14.212], [-2.414, -13.545, 14.37], [-4.549, -4.934, 14.245], [-4.458, -11.81, 14.232], [-0.03, -5.564, 14.376], [-0.013, -12.573, 14.3], [-2.327, -4.272, 14.36], [-2.212, -11.283, 14.501], [-6.674, -6.155, 14.242], [-6.697, -13.255, 14.269], [-9.854, -15.201, 16.253], [-10.025, -12.402, 16.591], [-10.159, -9.56, 16.331], [-10.022, -6.796, 16.478], [-9.805, -17.982, 16.436], [-6.835, -15.191, 16.301], [-7.078, -12.309, 16.515], [-7.232, -9.548, 16.295], [-7.136, -6.821, 16.539], [-6.976, -18.007, 16.555], [-12.725, -15.186, 16.239], [-12.934, -12.477, 16.591], [-13.1, -9.631, 16.225], [-13.008, -6.778, 16.322], [-12.871, -17.934, 16.518], [-11.377, -16.572, 18.451], [-11.448, -13.831, 18.529], [-11.506, -10.951, 18.511], [-11.558, -8.188, 18.428], [-11.457, -5.39, 18.493], [-8.453, -16.545, 18.467], [-8.483, -13.804, 18.471], [-8.543, -10.958, 18.502], [-8.575, -8.213, 18.499], [-8.52, -5.389, 18.547], [-5.489, -16.558, 18.481], [-5.565, -13.805, 18.499], [-5.576, -10.96, 18.463], [-5.579, -8.207, 18.432], [-5.514, -5.407, 18.506], [-9.987, -15.179, 20.537], [-9.987, -12.381, 20.537], [-9.987, -9.582, 20.537], [-9.987, -6.784, 20.537], [-9.987, -17.978, 20.537], [-7.031, -15.179, 20.537], [-7.031, -12.381, 20.537], [-7.031, -9.582, 20.537], [-7.031, -6.784, 20.537], [-7.031, -17.978, 20.537], [-12.943, -15.179, 20.537], [-12.943, -12.381, 20.537], [-12.943, -9.582, 20.537], [-12.943, -6.784, 20.537], [-12.943, -17.978, 20.537], [-11.465, -16.579, 22.574], [-11.465, -13.78, 22.574], [-11.465, -10.982, 22.574], [-11.465, -8.183, 22.574], [-11.465, -5.384, 22.574], [-8.509, -16.579, 22.574], [-8.509, -13.78, 22.574], [-8.509, -10.982, 22.574], [-8.509, -8.183, 22.574], [-8.509, -5.384, 22.574], [-5.553, -16.579, 22.574], [-5.553, -13.78, 22.574], [-5.553, -10.982, 22.574], [-5.553, -8.183, 22.574], [-5.553, -5.384, 22.574]]}, "run_times": ["search of a film's placings with PET-MAD (180 atoms): 93 s on 16 vCPUs (AMD EPYC).", "r²SCAN+rVV10 relaxation of a slab, 5 runs (60 to 180 atoms): 143 to 1,188 s each on 16 vCPUs (AMD EPYC, Intel Xeon)."]}